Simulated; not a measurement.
{"formula": "Sr0.933Ag0.067O", "space_group": "Fm-3m", "property": "random alloy", "of": {"alloy": "Sr1-xAgxO", "x": 0.067}, "method": {"name": "r²SCAN on a special quasirandom cell of 60 atoms, at 0 K and without the entropy of mixing; the gap is HSE06's without spin–orbit coupling, from that cell's highest filled level to its lowest empty one", "program": "The DFT code, and icet 4.0 for the arrangement", "known_error": "We have no test on such magnets, and in our tests on 44 magnetic insulators of 3d metals HSE06 missed the measured gap by 0.7 eV on average."}, "notes": ["The gap is that of one small arrangement, whose outermost levels may lie on a few atoms, so it can differ in a larger cell.", "In our tests two codes' mixing energies differed by up to 1.3 meV per atom, which here would be 0.04 eV in the interaction parameter.", "Without a U, r²SCAN's gap in a compound with moments on an open d shell can be several times too narrow, or missing.", "HSE06 can hold up the moments of an open d shell, and open a false gap in a compound that is really a metal, or make a real gap far too wide.", "The cell holds only 2 Ag atoms, so it is a rough stand-in for a random alloy.", "The distances are means over each shared site's 6 nearest atoms.", "The formation energy is relative to fcc Sr (ferromagnetic in r²SCAN, unlike the real metal; the moments lower that metal by about 8 meV per Sr atom), fcc Ag and O₂ molecules."], "caution": "Some of these results are doubtful; see the notes after them.", "values": {"band_gap_eV": 1.17, "mixing_energy_meV_per_atom": 11.0, "interaction_parameter_eV_per_shared_site": 0.353, "formation_energy_eV_per_atom": -2.769, "net_spin_moment_μB_per_atom": 0.03, "mean_sizes_of_spin_moments_in_atomic_spheres_μB": {"Ag": 0.31}, "density_g_per_cm3": 5.15, "volume_Å3_per_atom": 16.91, "volume_above_vegards_law_percent": 0.6, "mean_nearest_neighbour_distances_Å": {"Sr–O": 2.57, "Ag–O": 2.55}}, "structure": {"cell": {"a": 5.134}, "sites": [[{"Sr": 0.933, "Ag": 0.067}, "4a", 0, 0, 0], ["O", "4b", 0.5, 0.5, 0.5]], "relaxed_in": "r²SCAN", "starting_structure": "one between the relaxed SrO and AgO, both begun in the structure of SrO, which is a measured one from the Crystallography Open Database"}, "ground_state": {"method": "r²SCAN", "program": "dft", "energy_above_hull_meV_per_atom": 34}, "notes_on_the_results": {"notes": ["By a learned potential, AgO would distort in this structure and gain 70 meV per atom. Its energy and volume leave that out, while the alloy's cell was free to distort, so the mixing energy may be too low, and the departure from Vegard's law may be the distortion's.", "Among measured and predicted phases the hull is of SrO (Fm-3m) and Sr2AgO3 (Immm), and lies 23 meV per atom below the end members in this structure, from which the mixing energy is taken.", "Neither end member was found to have moments, and the cell was started with parallel spins on Ag. Another cell, which was started without spin, gave a mixing energy of 15.9 meV per atom, at x = 0.0667. No other start was tried, so a lower state may exist.", "The structure is the supercell's average, in SrO's symmetry, and the atoms lie up to 0.19 Å from its sites. A learned potential took the relaxation's first steps, and DFT finished it."]}, "run_times": {"this_property": ["The learned potential PET-MAD, first guess at the structure, which DFT may not use, 2 runs (2 atoms): 10 to 15 s each on 4 vCPUs (Intel Xeon).", "r²SCAN single point, 2 runs (2 atoms): 3 s (7×7×7 k-mesh, spin-polarised) and 5 s (10×10×10 k-mesh) on 4 vCPUs (Intel Xeon).", "r²SCAN relaxation (2 atoms, 7×7×7 k-mesh, 5 steps): 3 s on 4 vCPUs (Intel Xeon 6975P-C).", "r²SCAN single point with band energies, 3 runs (2 atoms, 7×7×7 k-mesh): from 4 s (bands at 6 k-points) to 8 s (bands at 68 k-points) on 4 vCPUs (Intel Xeon), summing to 17 s.", "r²SCAN single point, 12 runs: from 4 s (2 atoms, 1,024 k-points, light settings) to 77 s (2 atoms, 5,400 k-points) on 4 vCPUs (Intel Xeon), summing to 2.5 min.", "r²SCAN single point, 3 runs: from 12 s (2 atoms, 5,400 k-points) to 9.2 min (60 atoms, 180 k-points, spin-polarised) on 16 vCPUs, summing to 14 min.", "r²SCAN relaxation, 5 runs (2 atoms): from 4 s (11×11×11 k-mesh, 2 steps) to 15 s (15×15×15 k-mesh, spin-polarised, 4 steps) on 4 vCPUs (Intel Xeon), summing to 46 s.", "r²SCAN relaxation, 2 runs (60 atoms, 48 k-points): 4.6 min (7 steps) and 5.8 min (spin-polarised, 6 steps) on 16 vCPUs (Intel Xeon).", "r²SCAN single point with band energies (2 atoms, 12×12×12 k-mesh, bands at 256 k-points): 4 s on 4 vCPUs (Intel Xeon).", "r²SCAN single point with band energies, 2 runs (60 atoms, 180 k-points, spin-polarised): 5.9 min (bands at 95 k-points) and 11 min (bands at 45 k-points) on 16 vCPUs.", "The learned potential PET-OMat, relaxations of the shaken end members, with the choice of their supercell (60 atoms): 75 s on 4 vCPUs (Intel Xeon).", "icet and the learned potential PET-OMat, search for a special quasirandom structure, and its relaxation to start DFT from (60 atoms): 21 s on 4 vCPUs (Intel Xeon).", "HSE06 single point with band energies (60 atoms, 8 k-points, bands at 2 k-points, spin-polarised): 5.2 min on 32 vCPUs (Intel Xeon).", "Together these used 14 vCPU-hours.", "Its runs, timed or not, include those on its pure end members."]}}